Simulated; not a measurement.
{"material": "amorphous Ta₆₀La₂₉Si₆Hf₅ oxide", "family": "amorphous high-κ oxides", "design": {"base": "Ta", "second": "Si", "second_percent": 6, "third": "Hf", "third_percent": 5, "fourth": "La", "fourth_percent": 29, "nitrogen": 0}, "nominal_atomic_percent": {"Hf": 1.58, "La": 9.19, "O": 68.3, "Si": 1.9, "Ta": 19.02}, "method": "One cell of this glass, which learned potentials quenched from the melt and DFT then relaxed. One cell's values scatter about the glass's. Springs kept the hot anions from pairing. So fast a quench leaves more disorder than a real glass has, and the composition may really crystallise or unmix. VASP then calculated the cells in r²SCAN+rVV10 at one k-point, without spin. A cell counts as relaxed if no force is over 0.15 eV/Å. A learned potential proposes how the ions follow a strain or a field, and directions in which it slides are pinned. That can leave one cell's modulus a fifth too high. The moduli are Voigt's averages, an upper bound. Neighbours are counted within 1.32 times the cation's usual distance to its three nearest anions, and their means are over the cations. The mean bond length averages each kind of bond's median. The formation energy is from the elements' crystals and molecules, whose runs had their own cutoff and k-meshes, with no correction. The electrons' responses are plain r²SCAN's. The spectrum is of independent electrons on a finer mesh, with the empty bands raised by HSE06's shift. Tauc's line is fitted where α is 30,000 to 200,000 per cm, and no gap is given where it ends well below the cells' lowest transitions. The index is at 633 nm, from ε∞ in a finite field, with that spectrum's dispersion.", "check_against_measurements": {"summary": "Against measurements on dense films and bulk glasses of oxides and oxynitrides, this method's mean error, and its root-mean-square error in a change, were: density 1% low and 5% (45 cases); Young's modulus 18% low and 21% (29 cases); index 1% high and 3% (34 cases); dielectric constant κ 3% low and 37% (76 cases); Tauc gap 13% low and 23% (31 cases, and 1 with no value). Over amorphous materials of all sorts, they were 1% high and 2% for 50 bond lengths, and 1% high and 13% for 53 coordination numbers. No formation energy or thermal conductivity was compared.", "properties": {"density": {"bar": "met", "least_change_taken_as_resolved": "12%"}, "Young's modulus": {"bar": "missed, with an error in a change of 21% (23% among films), against a bar of 11% and 64% for predicting no change", "least_change_taken_as_resolved": "26%"}, "refractive index": {"bar": "missed, with an error in a change of 4.1% among films, against a bar of 3.5% and 19% for predicting no change", "least_change_taken_as_resolved": "7%"}, "dielectric constant κ": {"bar": "missed, with an error in a change of 37% (45% among films), against a bar of 15% and 90% for predicting no change", "least_change_taken_as_resolved": "57%"}, "Tauc gap": {"bar": "missed, with an error in a change of 23%, against a bar of 9% and 39% for predicting no change", "least_change_taken_as_resolved": "26%"}, "mean bond length": {"bar": "missed, with an error in a change of 2.7% among films, against a bar of 2% and 22% for predicting no change", "least_change_taken_as_resolved": "4%"}, "mean coordination number": {"bar": "missed, with an error in a change of 13% (15% among films), against a bar of 10% and 69% for predicting no change", "least_change_taken_as_resolved": "17%"}}}, "atoms_in_the_cell": {"Hf": 1, "La": 9, "O": 67, "Si": 2, "Ta": 19}, "density_g_per_cm3": 7.273, "youngs_modulus_gpa": 83.793, "mean_coordination": 6.129, "mean_bond_length_angstrom": 2.166, "formation_energy_ev_per_atom": -3.285, "static_dielectric_constant": 16.614, "refractive_index": 2.052, "tauc_gap_ev": 4.971, "bulk_modulus_gpa": 70.463, "shear_modulus_gpa": 32.183, "electronic_dielectric_constant": 4.066, "hse06_gap_between_levels_at_gamma_ev": 4.837, "failures": [], "structure_from_the_learned_potential": {"cubic_cell_side_angstrom": 11.112, "positions_angstrom": {"Hf": [[0.539, 5.786, 1.097]], "La": [[3.168, 0.707, 5.447], [6.543, 1.33, 7.663], [10.078, 2.853, 5.711], [0.716, 8.115, 7.948], [2.314, 8.409, 4.41], [8.754, 10.561, 2.95], [3.05, 1.785, 9.834], [2.841, 9.049, 0.035], [2.707, 4.609, 4.398]], "O": [[9.393, 1.075, 7.435], [5.638, 3.03, 3.074], [2.822, 3.636, 6.559], [4.002, 8.198, 2.399], [1.632, 0.761, 0.753], [2.704, 8.254, 8.989], [6.045, 7.336, 0.718], [7.362, 10.448, 7.025], [8.108, 4.268, 0.939], [1.218, 10.442, 4.425], [0.547, 1.345, 9.613], [8.318, 3.188, 3.769], [4.347, 9.739, 4.582], [7.445, 6.232, 2.505], [3.53, 2.408, 1.045], [1.335, 5.697, 7.651], [7.799, 7.838, 10.205], [10.484, 3.449, 8.126], [5.464, 1.861, 5.493], [2.579, 6.65, 0.784], [7.843, 7.621, 6.823], [9.932, 0.629, 4.655], [2.463, 9.537, 6.751], [5.964, 1.615, 0.359], [1.088, 6.636, 2.994], [5.263, 3.129, 9.018], [9.49, 0.258, 10.23], [7.327, 5.42, 9.935], [8.11, 2.227, 9.626], [4.382, 0.247, 7.469], [9.637, 6.58, 0.645], [4.311, 5.379, 2.808], [5.07, 9.898, 0.883], [4.023, 5.482, 8.086], [2.059, 3.937, 9.145], [0.86, 1.23, 6.15], [6.417, 5.974, 7.834], [4.749, 5.236, 10.959], [6.357, 0.322, 2.843], [0.357, 7.409, 5.509], [6.842, 8.853, 3.011], [6.134, 7.097, 4.85], [2.349, 2.313, 3.724], [8.863, 5.917, 4.933], [0.671, 9.496, 10.272], [10.594, 10.345, 1.585], [10.637, 9.954, 6.483], [6.692, 10.829, 9.696], [9.426, 8.519, 8.379], [0.659, 6.486, 10.193], [3.277, 10.709, 9.656], [7.76, 10.218, 0.739], [10.958, 4.156, 10.912], [1.699, 4.185, 1.79], [8.49, 9.071, 4.883], [10.272, 4.907, 2.5], [10.919, 2.309, 2.247], [9.641, 7.642, 3.218], [3.411, 6.565, 5.591], [5.429, 4.673, 5.504], [9.726, 5.872, 8.485], [3.87, 0.321, 2.73], [4.966, 8.325, 7.054], [8.579, 1.595, 1.412], [0.33, 4.614, 4.897], [7.694, 3.039, 6.302], [5.088, 8.748, 9.567]], "Si": [[0.11, 11.094, 5.425], [2.608, 4.67, 7.75]], "Ta": [[0.233, 4.926, 9.252], [7.9, 7.31, 4.011], [5.212, 9.789, 2.935], [6.461, 3.282, 4.897], [3.84, 9.56, 8.067], [1.703, 2.342, 2.007], [6.387, 9.16, 10.801], [9.916, 1.836, 8.953], [7.876, 6.177, 0.639], [5.055, 1.63, 2.021], [5.501, 4.91, 9.3], [9.222, 3.348, 2.154], [8.19, 6.896, 8.545], [10.704, 6.277, 4.244], [7.664, 0.847, 10.988], [4.331, 6.465, 1.41], [5.151, 6.622, 6.324], [8.757, 9.364, 6.728], [0.066, 10.984, 11.101]]}}, "structure_relaxed_by_dft": {"cubic_cell_side_angstrom": 11.103, "positions_angstrom": {"Hf": [[0.549, 5.764, 1.102]], "La": [[3.171, 0.729, 5.448], [6.547, 1.333, 7.64], [10.084, 2.835, 5.684], [0.685, 8.092, 7.966], [2.303, 8.395, 4.431], [8.741, 10.544, 2.928], [3.101, 1.762, 9.832], [2.856, 8.997, 0.026], [2.659, 4.619, 4.382]], "O": [[9.354, 0.945, 7.41], [5.64, 3.069, 3.079], [2.837, 3.623, 6.537], [3.98, 8.207, 2.405], [1.628, 0.761, 0.749], [2.708, 8.221, 8.965], [6.02, 7.369, 0.72], [7.247, 10.409, 6.981], [8.094, 4.283, 0.942], [1.233, 10.44, 4.405], [0.572, 1.256, 9.545], [8.308, 3.198, 3.764], [4.328, 9.756, 4.596], [7.432, 6.272, 2.504], [3.525, 2.411, 1.057], [1.342, 5.67, 7.653], [7.776, 7.825, 10.21], [10.462, 3.41, 8.102], [5.466, 1.87, 5.481], [2.598, 6.635, 0.79], [7.909, 7.624, 6.784], [9.92, 0.607, 4.657], [2.436, 9.537, 6.745], [5.955, 1.652, 0.353], [1.091, 6.627, 2.994], [5.284, 3.115, 9.0], [9.49, 0.274, 10.255], [7.363, 5.402, 9.903], [8.135, 2.218, 9.584], [4.34, 0.295, 7.513], [9.635, 6.592, 0.647], [4.318, 5.387, 2.85], [5.05, 9.913, 0.874], [4.033, 5.464, 8.084], [2.067, 3.885, 9.125], [0.854, 1.22, 6.152], [6.408, 6.041, 7.857], [4.78, 5.231, 10.966], [6.35, 0.341, 2.827], [0.35, 7.377, 5.517], [6.825, 8.867, 3.012], [6.113, 7.127, 4.862], [2.361, 2.321, 3.742], [8.834, 5.907, 4.909], [0.67, 9.418, 10.278], [10.592, 10.33, 1.586], [10.655, 9.911, 6.463], [6.684, 10.858, 9.684], [9.383, 8.573, 8.401], [0.685, 6.426, 10.204], [3.222, 10.679, 9.652], [7.747, 10.228, 0.719], [10.944, 4.1, 10.908], [1.698, 4.174, 1.799], [8.486, 9.102, 4.877], [10.264, 4.92, 2.496], [10.912, 2.318, 2.278], [9.628, 7.661, 3.219], [3.383, 6.548, 5.607], [5.466, 4.693, 5.553], [9.757, 5.894, 8.487], [3.861, 0.332, 2.731], [4.944, 8.329, 7.048], [8.559, 1.615, 1.419], [0.304, 4.601, 4.887], [7.722, 3.028, 6.301], [5.086, 8.788, 9.538]], "Si": [[0.12, 11.065, 5.418], [2.621, 4.647, 7.742]], "Ta": [[0.238, 4.876, 9.24], [7.871, 7.347, 4.026], [5.175, 9.798, 2.935], [6.476, 3.299, 4.897], [3.821, 9.565, 8.052], [1.709, 2.321, 2.018], [6.382, 9.17, 10.797], [9.931, 1.763, 8.899], [7.873, 6.184, 0.635], [5.069, 1.656, 2.03], [5.53, 4.905, 9.298], [9.217, 3.345, 2.145], [8.202, 6.909, 8.534], [10.664, 6.275, 4.23], [7.651, 0.886, 10.962], [4.349, 6.453, 1.43], [5.134, 6.612, 6.331], [8.734, 9.418, 6.727], [0.084, 10.94, 11.079]]}}, "run_times": ["melt and quench on the learned potential PET-MAD-S 1.6 (with VASP's single points, to correct its pressure), 6 runs (98 to 104 atoms): 6,032 to 8,514 s each on 4 vCPUs (AMD EPYC, Intel Xeon).", "r²SCAN+rVV10 relaxation in VASP, 6 runs (98 to 104 atoms): 497 to 9,189 s each on 16 vCPUs (AMD EPYC, Intel Xeon).", "r²SCAN response to a field in VASP, 4 runs (98 to 101 atoms): 1,964 to 4,275 s each on 16 vCPUs (AMD EPYC, Intel Xeon).", "r²SCAN+rVV10 force constants in VASP, 4 runs (98 to 101 atoms): 1,014 to 1,514 s each on 16 vCPUs (AMD EPYC, Intel Xeon).", "r²SCAN+rVV10 elastic constants in VASP, 6 runs (98 to 104 atoms): 1,031 to 2,067 s each on 16 vCPUs (AMD EPYC, Intel Xeon).", "HSE06 levels in VASP, 4 runs (98 to 101 atoms): 303 to 575 s each on 16 vCPUs (AMD EPYC, Intel Xeon).", "r²SCAN optical spectrum in VASP, 4 runs (98 to 101 atoms): 569 to 954 s each on 16 vCPUs (AMD EPYC, Intel Xeon)."]}